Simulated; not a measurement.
{"formula": "Sn3PS4F3", "space_group": "R3", "property": "orbital make-up of the electronic states", "method": {"name": "r²SCAN, with Löwdin's projections of the states", "program": "our DFT code", "known_error": "In our tests on 61 crystals, our DFT code and VASP agreed within 0.05 eV on a centre and 1 point on a share nine times in ten, but another choice of orbitals often changes a share by 10 to 60% of itself, and typically moves a centre by 0.1 eV, or by 0.3 for an early metal's d and 0.7 for a metal's p."}, "notes": ["Our DFT code projects the states on free atoms' orbitals, made orthogonal by Löwdin's method, and our own script averages over energy, so counts and shares are approximate.", "A shell's centre is the mean energy of the middle 80% of its filled states, over all its element's atoms, and its marks are the means around their 10% and 90% points. Its count includes its share of the bonds, so a formally empty shell has one too.", "What a shell has below the lowest energy that is counted, as in the 2s bands of N, O and F, is left out, so its count can be short.", "Energies are from the valence-band top, and states are counted down to −12 eV, or −17 for Sn 5s. A shell may have gaps between its marks, so its centre is a mean and needn't be a level. Weight in a distant band can pull a mark far out, and the centre too.", "The shares of the highest filled and the lowest empty state are means over any states that are degenerate with them. Those within 0.3 eV can differ, since a flatter band nearby can outweigh that state.", "The rest of the states lies in shells that aren't named, such as most elements' outer s, or in no orbital, as between the atoms.", "These states are calculated without spin–orbit coupling, which would split Sn 5p.", "The remaining notes are on the crystal's structure and ground state.", "The gap in r²SCAN is typically 20 to 30% too narrow, by our tests."], "caution": "The crystal's structure or ground state is in some doubt; see the notes after the results.", "values": {"filled_shells": {"Sn 5s": {"electrons_per_atom": 1.8, "centre_eV": -4.29, "lower_mark_eV": -8.4, "upper_mark_eV": -0.5}, "Sn 5p": {"electrons_per_atom": 1.1, "centre_eV": -2.9, "lower_mark_eV": -6.2, "upper_mark_eV": -0.5}, "P 3p": {"electrons_per_atom": 1.8, "centre_eV": -4.85, "lower_mark_eV": -5.6, "upper_mark_eV": -3.7}, "S 3p": {"electrons_per_atom": 4.5, "centre_eV": -2.28, "lower_mark_eV": -5.6, "upper_mark_eV": -0.5}, "F 2p": {"electrons_per_atom": 5.6, "centre_eV": -4.72, "lower_mark_eV": -7.3, "upper_mark_eV": -3.4}}, "shares_within_0.3_eV_of_the_valence_band_top_percent": {"S 3p": 63, "Sn 5s": 18, "Sn 5p": 12, "F 2p": 4, "the rest": 2}, "shares_within_0.3_eV_of_the_conduction_band_bottom_percent": {"Sn 5p": 44, "S 3p": 30, "P 3p": 1, "F 2p": 1, "the rest": 23}, "shares_of_the_highest_filled_state_percent": {"S 3p": 70, "Sn 5s": 17, "Sn 5p": 10, "F 2p": 2, "the rest": 2}, "shares_of_the_lowest_empty_state_percent": {"Sn 5p": 48, "S 3p": 29, "F 2p": 1, "P 3p": 1, "the rest": 21}}, "structure": {"cell": {"a": 12.909, "c": 5.929}, "sites": [["Sn", "9b", 0.092, 0.5293, 0], ["P", "3a", 0, 0, 0.91], ["S", "3a", 0, 0, 0.5659], ["S", "9b", -0.1134, 0.8299, 1.0243], ["F", "9b", 0.099, 0.3897, 0.163]], "relaxed_in": "r²SCAN", "starting_structure": "a calculated one from the Open Quantum Materials Database"}, "ground_state": {"method": "r²SCAN", "program": "our DFT code", "energy_above_hull_meV_per_atom": 49, "magnetic_order": "none"}, "notes_on_the_results": {"notes": ["The remaining notes are on the crystal's structure and ground state.", "The crystal's relaxation moved far from the starting structure."]}, "run_times": {"this_property": ["Our DFT code, r²SCAN single point with density of states (11 atoms, 5×5×5 k-mesh, 11×11×11 k-mesh for the density of states): 40 s on 16 vCPUs (AMD EPYC)."]}}